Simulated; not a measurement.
{"formula": "Tl5Pu3O12", "space_group": "P-62m", "property": "relaxed structure and formation energy", "method": {"name": "r²SCAN+U (U = 1 eV on Pu)", "program": "dft", "known_error": "On 18 oxides and halides of Np and Pu in our tests, each left out of the fit of its elements' energies, it missed measured formation enthalpies by 0.04 eV per atom on average, but, partly against estimated enthalpies, it put some halides 0.05 to 0.27 too low."}, "notes": ["A learned potential took the relaxation's first steps, and DFT finished it. No distortion of lower symmetry was looked for, except any that an order of spins or orbitals brings, so the crystal may be unstable against one.", "The values with spin–orbit coupling rest on a further run, with no atom moved and the spins started along c. All the others leave it out.", "The hull is built from a list of measured and predicted phases of these elements, in the same method. Most of those were relaxed by a learned potential and then loosely by DFT, which in a few left the potential's cell as it was.", "The energies of the metals with a U, and of O₂, F₂ and Cl₂, each have a shift that is fitted to measured formation enthalpies.", "The density takes Pu's mass number as 244.", "The states at the Fermi level are averaged over about 0.1 eV.", "A label such as Tl1 counts that element's sites, in the structure's order.", "The formation energy is relative to hcp Tl, Pu's fitted energy and O₂'s fitted energy.", "Our list of phases has no other structure of this formula, so none was compared.", "The moments on plutonium are the spins alone, without the orbital moment, which opposes the spin and is usually as large or larger. The real moments on plutonium, and their order, may be quite different, or they may vanish.", "Plutonium has no stable isotope, so this crystal is radioactive.", "The formation energy isn't corrected for spin–orbit coupling.", "r²SCAN+U can choose the wrong magnetic order, or give one to a crystal that really has none."], "caution": "Some of these results are doubtful; see the notes after them.", "values": {"formation_energy_eV_per_atom": -1.881, "energy_above_hull_meV_per_atom": 210, "band_gap_eV": 0.0, "states_at_fermi_level_per_eV_per_atom": 0.05, "unenhanced_sommerfeld_coefficient_mJ_per_K2_per_mol_of_atoms": 0.11, "density_g_per_cm3": 8.78, "volume_Å3_per_atom": 18.41, "magnetic_order": "ferromagnetic", "kind_of_order_is_decided_in_this_method": false, "net_moment_μB_per_formula_unit": 5.0, "band_gap_with_spin_orbit_eV": 0.0, "states_at_fermi_level_with_spin_orbit_per_eV_per_atom": 0.05, "dimensions_of_bonding": 3, "is_polar": false, "nearest_neighbours_Å": {"Pu–O": 1.86, "Tl–O": 2.81}, "neighbours": {"Tl1": "9 O (6 at 2.83 and 3 at 3.22 Å)", "Tl2": "7 O (2 at 2.81, 1 at 2.89 and 4 at 2.92 Å) and 2 Tl at 3.48 Å", "Pu": "6 O (2 at 1.86 and 4 at 2.18 Å, the nearest two 177° apart) [PuO₆ octahedron, uneven bonds, angles 74 to 106°]", "O1": "2 Pu at 2.18 Å (106° apart) and 3 Tl (1 at 2.89 and 2 at 3.22 Å)", "O2": "2 Pu at 2.18 Å (105° apart) and 2 Tl at 2.81 Å", "O3": "1 Pu at 1.86 Å and 4 Tl (2 at 2.83 and 2 at 2.92 Å)"}, "shortest_distances_of_other_pairs_Å": {"Pu–Pu": 3.48, "Tl–Pu": 3.89}, "lowest_mixture_of_other_formulas": [{"formula": "PuO2", "space_group": "Fm-3m", "share_of_atoms": 0.45, "formation_energy_eV_per_atom": -3.613, "structure_is_from": "the Materials Project"}, {"formula": "Tl2O3", "space_group": "Ia-3", "share_of_atoms": 0.375, "formation_energy_eV_per_atom": -0.872, "structure_is_from": "the Materials Project"}, {"formula": "Tl4O3", "space_group": "P2_1/m", "share_of_atoms": 0.175, "formation_energy_eV_per_atom": -0.791, "structure_is_from": "the Materials Project"}], "energy_above_that_mixture_meV_per_atom": 210}, "structure": {"cell": {"a": 11.06, "c": 3.475}, "sites": [["Tl", "2c", "1/3", "2/3", 0], ["Tl", "3f", 0.2769, 0, 0], ["Pu", "3g", 0.6576, 0, 0.5], ["O", "3f", 0.5385, 0, 0], ["O", "3f", 0.7773, 0, 0], ["O", "6k", 0.1938, 0.7586, 0.5]], "relaxed_in": "r²SCAN+U (U = 1 eV on Pu)", "before_relaxation": {"source": "a calculated one from the Alexandria database", "space_group": "P-62m", "cell": {"a": 11.242, "c": 3.476}, "sites": [["Tl", "2c", "1/3", "2/3", 0], ["Tl", "3f", 0.2796, 0, 0], ["Pu", "3g", 0.6608, 0, 0.5], ["O", "3f", 0.5449, 0, 0], ["O", "3f", 0.7776, 0, 0], ["O", "6k", 0.1944, 0.7615, 0.5]]}}, "notes_on_the_results": {"notes": ["Through its 9 O, Tl1 shares faces with 5 Tl, edges with 6 Pu, and corners with 9 Tl. Through its 7 O, Tl2 shares faces with 2 Tl, edges with 2 Tl and 4 Pu, and corners with 6 Tl and 2 Pu. Through its 6 O, Pu shares edges with 8 Tl and 2 Pu, and corners with 2 Tl.", "The magnetic order is undecided, since the lowest states are too close to rank with confidence.", "Occupations of the f shells' natural orbitals, out of 1 for each spin, with U = 1 eV on Pu: Pu, majority 0.99, 0.85, 0.61, 0.40, 0.32, 0.19, 0.14 and minority 0.48, 0.26, 0.24, 0.16, 0.11, 0.10, 0.01. These 5f orbitals are found without spin–orbit coupling, which would mix them, so the real states are combinations of them.", "The electrons with a U may settle in several states, and this is the lowest that a search found in this cell.", "Its electrons could fill whole bands, but these overlap the next by at least 1.49 eV.", "The crystal comes out as a metal with its U, which suits insulators: a U favours moments, and an order of charges or orbitals that would open a gap can be missed."]}, "run_times": {"relaxation_and_ground_state": ["The learned potential PET-OMat, first guess at the structure, which DFT may not use (20 atoms): 7 s on 4 vCPUs (AMD EPYC).", "r²SCAN+U single point, 14 runs (20 atoms): from 50 s (24 k-points, spin-polarised, light settings) to 3.1 min (28 k-points, spin-polarised) on 4 vCPUs (Intel Xeon), summing to 25 min.", "r²SCAN+U single point, 11 runs (spin-polarised): from 20 s (40 atoms, 45 k-points, light settings) to 12 min (80 atoms, 36 k-points, light settings) on 16 vCPUs, summing to 23 min.", "r²SCAN+U search for the lowest filling of the orbitals, 2 runs (20 atoms, 20 k-points, spin-polarised, light settings): 49 s to 9.4 min each on 4 vCPUs (Intel Xeon).", "r²SCAN+U relaxation, 6 runs (spin-polarised): from 3.2 min (20 atoms, 504 k-points, 2 steps) to 6.8 min (20 atoms, 176 k-points, 10 steps) on 16 vCPUs, summing to 27 min.", "r²SCAN+U relaxation (40 atoms, 252 k-points, spin-polarised, 2 steps): 30 min on 32 vCPUs (Intel Xeon).", "r²SCAN+U single point with band energies, 3 runs (20 atoms, 504 k-points, spin-polarised): from 52 s (bands at 17 k-points) to 5.5 min (bands at 82 k-points) on 16 vCPUs, summing to 8.7 min.", "r²SCAN+U single point with density of states (20 atoms, 81 k-points, 648-point k-mesh for the density of states, spin-polarised): 75 s on 16 vCPUs (Intel Xeon).", "r²SCAN+U+SOC single point with density of states (20 atoms, 81 k-points, 648-point k-mesh for the density of states): 23 min on 16 vCPUs (Intel Xeon).", "Together these used 40 vCPU-hours."]}}